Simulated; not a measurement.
{"material": "amorphous Sn₇₃Zr₂₇ oxide", "nominal_atomic_percent": {"O": 66.67, "Sn": 24.33, "Zr": 9.0}, "how_its_cells_were_made": "The learned potential PET-MAD-S 1.6 cooled 6 melts of about 100 atoms (starting temperature 3600 to 4200 K) at 82 to 240 K/ps, with its pressure corrected to DFT's, to 45% of their starting temperature, and then to 300 K in a few ps. VASP, in r²SCAN+rVV10 without spin, then relaxed each glass's atoms and volume at 0 K. Springs kept the hot anions from pairing. So fast a quench leaves more disorder than a real glass has, and the composition may really crystallise or unmix.", "cell": "Number 5 of 6. One cell's values scatter about the glass's.", "atoms_in_the_cell": {"O": 66, "Sn": 24, "Zr": 9}, "structure": {"method": "A learned potential's quench, last relaxed in r²SCAN+rVV10 by our DFT code.", "cubic_cell_side_angstrom": 10.93, "positions_angstrom": {"O": [[2.22, 0.34, 10.52], [4.4, 0.76, 9.11], [6.04, 10.23, 4.34], [3.9, 6.04, 7.88], [8.7, 6.99, 5.99], [9.69, 2.58, 6.59], [2.29, 1.77, 7.61], [6.48, 9.81, 8.28], [1.54, 10.0, 8.11], [2.65, 9.1, 5.49], [3.9, 8.68, 8.04], [9.62, 1.22, 4.15], [8.57, 5.74, 0.24], [8.7, 9.62, 3.0], [8.75, 4.18, 8.62], [4.0, 0.19, 2.67], [4.91, 7.37, 5.29], [6.48, 3.88, 1.23], [6.76, 1.53, 3.59], [2.11, 7.4, 9.98], [1.28, 10.11, 3.16], [2.58, 1.36, 4.95], [4.32, 8.98, 10.65], [7.7, 3.62, 5.23], [0.18, 4.63, 1.72], [4.49, 0.24, 6.22], [3.61, 2.77, 0.56], [0.18, 7.73, 4.84], [2.27, 4.28, 3.07], [5.62, 2.54, 7.04], [4.38, 5.76, 2.02], [9.94, 7.49, 8.22], [6.58, 7.41, 7.56], [4.79, 3.06, 3.56], [10.39, 1.49, 8.72], [3.44, 3.89, 9.07], [3.54, 4.15, 5.89], [9.22, 2.73, 10.76], [6.39, 8.56, 1.66], [2.63, 5.25, 0.21], [9.89, 8.3, 0.6], [7.36, 1.69, 8.82], [8.9, 9.65, 5.75], [7.5, 8.22, 9.91], [1.44, 7.02, 2.23], [0.66, 2.98, 4.59], [9.16, 10.29, 8.49], [1.39, 1.63, 2.09], [8.19, 10.92, 0.52], [7.21, 7.55, 4.11], [5.96, 5.22, 4.21], [0.51, 0.24, 5.93], [0.18, 5.35, 9.87], [3.67, 8.32, 2.75], [1.56, 6.78, 7.31], [2.51, 6.4, 4.63], [7.68, 0.93, 6.34], [6.56, 4.91, 7.02], [2.05, 9.09, 0.76], [6.0, 4.13, 9.59], [0.96, 4.21, 7.68], [10.56, 5.12, 5.29], [4.86, 6.51, 10.44], [1.21, 2.87, 10.32], [8.8, 3.77, 2.91], [9.8, 6.6, 2.84]], "Sn": [[8.84, 0.88, 9.89], [10.65, 6.61, 6.63], [1.93, 8.3, 3.76], [6.68, 6.43, 5.74], [2.43, 10.85, 1.53], [2.58, 9.37, 9.63], [7.77, 4.09, 10.54], [9.17, 8.03, 4.15], [6.83, 3.56, 3.26], [9.74, 0.51, 6.93], [3.33, 7.45, 6.53], [7.93, 0.07, 4.38], [2.07, 5.63, 9.04], [5.82, 0.62, 7.76], [8.09, 8.99, 0.8], [4.81, 4.27, 7.67], [10.59, 3.48, 9.17], [3.97, 4.96, 3.88], [2.94, 1.97, 9.62], [1.8, 3.52, 1.23], [5.54, 8.15, 9.24], [9.57, 3.31, 4.67], [1.87, 3.1, 6.2], [2.51, 10.86, 6.62]], "Zr": [[3.3, 7.3, 0.85], [7.67, 3.11, 7.19], [5.57, 8.54, 3.41], [8.28, 8.52, 7.87], [4.71, 4.58, 0.25], [4.74, 1.08, 4.22], [0.71, 0.96, 3.95], [10.32, 6.39, 0.68], [0.63, 5.59, 3.48]]}}, "density": {"method": "The volume that VASP's r²SCAN+rVV10 gave after the learned potential's quench.", "known_error": "It was 4% from the measured density (root mean square) in 45 oxide glasses and dense films.", "g_per_cm3": 6.01}, "thermal_conductivity": {"method": "Calculated by the harmonic theory of Allen and Feldman, in r²SCAN+rVV10 without spin, by our plane-wave PAW DFT code. That relaxed the cell's atoms again at its volume, to 0.003 eV/Å, and found its force constants by perturbation theory, at 500 eV and Γ. They were interpolated to 4×4×4 wavevectors, with the long-ranged forces of the Born charges. A mode's diffusivity sums its couplings to the others by the heat flux, and we gave that sum's delta function a Gaussian's standard deviation of 1.1 meV, which is four spacings of the lower half of the modes. The modes have Bose–Einstein statistics, and the structure is frozen at every temperature. Anharmonicity, the long free paths of sound waves, any electrons' heat and a film's interfaces are left out.", "known_error": "It usually reads low, and it failed its check on films. For about 55 bulk oxide glasses at room temperature, it gave a median 0.8 of the measured value, and 0.65 to 1.1 for eight in ten. About a quarter of those were measured as diffusivities, which we multiplied by our own heat capacities. For 19 oxide and nitride films the median was 0.8 too, but that range was 0.5 to 1.6, and it predicted the changes between one laboratory's films no better than assuming none. In–Zn and In–Ga–Zn oxides read 0.45 to 0.75, and no oxide of Hf or Zr could be checked. Other temperatures are nearly unchecked, and the cold values can be much lower still, as Si₃N₄'s was at 100 K.", "at_300_k_w_per_m_k": 0.796, "along_x_y_and_z_at_300_k_w_per_m_k": [0.818, 0.8, 0.77], "by_temperature_w_per_m_k": {"100 K": 0.402, "150 K": 0.552, "200 K": 0.662, "250 K": 0.74, "300 K": 0.796, "400 K": 0.865, "500 K": 0.904, "600 K": 0.927}}, "dielectric_response": {"method": "Perturbation theory in r²SCAN+rVV10 by our DFT code, on a shifted 2×2×2 mesh, with the ions' part from the harmonic modes at Γ. One soft mode can dominate that part in a cell.", "known_error": "These weren't themselves checked against measurements. In 356 oxide cells both constants were a median 2% above those of a method in VASP, whose static constant erred by about 25% against measured oxides. That one was 1.6 to 1.8 times too high for five of nine films with much La or Zr, and only 0.4 to 0.6 of the four highest measured constants, those of Nb₂O₅, SrTa₂O₆, LaLuO₃ and a bismuth borate.", "electronic_dielectric_constant": 4.18, "static_dielectric_constant": 16.6, "mean_born_charges_e": {"O": -2.17, "Sn": 4.15, "Zr": 4.85}}, "notes_on_the_results": {"remarks": ["2 of the 6 melts showed Bragg peaks at first, and ended amorphous only when cooled again, faster."]}, "run_times": ["r²SCAN+rVV10 relaxation, perturbation theory with a field and Allen–Feldman sums in our DFT code (99 atoms): 513 s on 16 vCPUs (AMD EPYC)."]}